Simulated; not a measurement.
{"formula": "KInBr3", "space_group": "P-3", "property": "point defect", "of": {"defect": "F on Br's site", "site": ["Br", "6g", 0.086, 0.3898, 0.1243]}, "method": {"name": "r²SCAN+rVV10 supercell at one k-point, searched from several starting structures in PBEsol, corrected for its size, and set against HSE06's band edges", "program": "VASP 6.6.1, with our DFT code for the band edges and the permittivity, and pydefect 0.10.1 for the correction"}, "notes": ["Charges from +2 to −2 were calculated, in a supercell of 60 atoms whose images lie 13.7 Å apart. There, at one mean-value k-point, away from Γ, VASP relaxed 17 defect structures with PBEsol, and then, with r²SCAN+rVV10, the best at each charge that the defect held. A relaxation stops, often at its first step in the second functional, once it is predicted to gain under 4 meV more in the first or 8 meV in the second, and that gain is counted. One that runs out of steps may have up to 50 meV left. The size correction (after Kumagai and Oba) uses a static permittivity of 6.9 to 7.7 by axis. Of two sites it is on the one that is lowest at a charge of 0, by 0.07 eV in PBEsol. Its other charges were started only there, and on another site its levels may differ.", "An electron that might trap itself beside it wasn't sought. Only the nearest neighbours are listed, so longer bonds may be left out.", "The remaining notes are on the crystal's structure and ground state.", "The gap of a halide in r²SCAN+rVV10 is typically 25 to 35% too narrow, by our tests."], "caution": "Some of these results are doubtful; see the notes after them.", "structure": {"cell": {"a": 8.469, "c": 10.733}, "sites": [["K", "2c", 0, 0, 0.2379], ["K", "2d", "1/3", "2/3", 0.3714], ["In", "2d", "1/3", "2/3", 0.7428], ["In", "2d", "1/3", "2/3", 0.997], ["Br", "6g", 0.086, 0.3898, 0.1243], ["Br", "6g", 0.0956, 0.3811, 0.6193]], "relaxed_in": "r²SCAN+rVV10", "starting_structure": "a calculated one from the Materials Project"}, "values": {"stable_charges": null, "transition_levels": null, "formation_energy_with_fermi_level_at_valence_band_top_eV": null, "formation_energy_with_fermi_level_in_mid_gap_eV": null}, "ground_state": {"method": "r²SCAN+rVV10", "program": "our DFT code", "energy_above_hull_meV_per_atom": 0, "magnetic_order": "none"}, "notes_on_the_results": {"notes": ["The band edges are HSE06's, by our DFT code, 3.3 eV apart. Aligned by the mean electrostatic potential, HSE06's valence-band top lies 0.30 eV below r²SCAN+rVV10's, and its conduction-band bottom 0.23 eV above r²SCAN+rVV10's, whose gap is 2.79 eV with the supercell's settings. Unless it is said below, a deep level stays put while those edges move, so its depth changes by that edge's shift.", "The defect's levels aren't settled, since the search for a trapped hole found only one that has at most a quarter of its orbital on any one atom, and whose depth this method can't give. Such a carrier can still be a small polaron that one atom shares with its neighbours. By r²SCAN or r²SCAN+rVV10, with the self-interaction taken out, most that we examined had over two thirds of their orbital on seven atoms.", "What follows is what came out all the same, and none of it is settled. As the Fermi level rises through the gap, the defect's charge goes from +2 to 0, then −2. (+2/0) isn't settled: at a charge of +1, its electron might trap itself in so polar a crystal, and no distortion that would trap it was calculated. Whatever that state's energy, the charges +2 and 0 cross 0.75 eV above the valence-band top and 2.57 eV below the conduction-band bottom. The charge of 0 may not be stable at all, since the state at a charge of +1 may lie lower. (0/−2) lies 3.08 eV above the valence-band top and 0.24 eV below the conduction-band bottom. It takes more than one electron at once (negative U), and there the charge −1 lies 0.28 eV higher.", "At a charge of 0, it has 1 In at 2.07 Å, where Br had 1 In at 2.62 Å, and lies 0.5 Å off the site, and one K atom has moved 1.2 Å towards the defect's site. At a charge of +2, it has 1 In at 2.06 Å, where Br had 1 In at 2.62 Å, and lies 0.8 Å off the site, and 2 Br atoms have moved 1.3 to 1.5 Å off their sites. At a charge of −2, it has 2 In at 2.24 to 2.57 Å and 1 K at 2.62 Å, where Br had 1 In at 2.62 Å, and lies 1.0 Å off the site, and one In atom has moved 0.9 Å towards the defect's site.", "Formation energy, not settled: 0.29 eV with the Fermi level in mid-gap (−1.22 eV at the valence-band top and −0.19 eV at the conduction-band bottom), under the conditions of growth that favour the defect most, with chemical potentials, counted from the elements at 0 K, of −3.84 eV for F and −1.47 eV for Br, in equilibrium with solid InBr from the Materials Project and solid K₂InF₅ (structure by analogy). Where the energy is below zero, the defect would form until it had moved the Fermi level.", "At a charge of −2 the defect can capture a hole from the valence-band top, which frees 2.80 eV. Its luminescence isn't settled, since its levels aren't, so these numbers are only for information. The atoms then move, by 11.4 amu^½ Å in mass-weighted distance, and give 0.93 eV to phonons, so the emission peaks at 1.88 eV. Of that relaxation, 0.15 eV is the correction for the cell's size, mostly for the ions' polarisation beyond it. The motion and its forces are only those within the cell. By the forces that set off that motion, the phonons' mean energy is 14 meV, and so the Huang–Rhys factor is 66. That makes the band 0.27 eV wide at half its height in the cold, and 0.52 eV at 300 K. The two states' parabolas cross 0.95 eV up, which is the classical barrier to capture without light. Any error in HSE06's gap passes into these energies. This capture is at the level (−1/−2), 2.80 eV above the valence-band top and 0.52 eV below the conduction-band bottom. That isn't among the levels above, since the state at a charge of −1 misses being stable by 0.28 eV where it comes nearest. In that state, with one unpaired electron and 58% of the atoms' spin on two In, it has 2 In at 2.31 to 2.42 Å and 1 K at 2.74 Å, where Br had 1 In at 2.62 Å, and lies 0.7 Å off the site, and one K atom has moved 0.9 Å towards the defect's site.", "At a charge of +2 at least one starting structure didn't settle, or rearranged the whole cell, and is left out. That near the conduction-band bottom, and at so high a charge, (0/−2) may not lie in the gap at all, given the error of the correction for the cell's size.", "These further numbers aren't settled. A state at a charge of +1 isn't counted, since a carrier might trap itself more deeply. If it is counted, then by r²SCAN+rVV10's own states, at +2, +1, 0, −1 and −2, the metastable (+2/+1) lies 1.32 eV above the valence-band top. At a charge of +1 the search for a trapped hole found one that is bound by 0.53 eV, but only 21% of it lies on its leading atom. The distortion that traps the hole costs 1.17 eV, so that its light would peak at 1.62 eV."], "on_the_method": {"known_error": "This sort of defect wasn't checked systematically, but donors' levels deeper than 0.1 eV were 0.4 eV from measured ones on average, and anion vacancies' 0.6 eV; formation energies were 0.5 eV off for Schottky and Frenkel pairs, nearly all in halides, and a like calculation of neutral oxygen vacancies was 0.8 eV off."}}, "run_times": {"this_property": ["Our DFT code, r²SCAN single point (20 atoms, 18 k-points): 10 s on 4 vCPUs (AMD EPYC).", "Our DFT code, r²SCAN single point (20 atoms, 72 k-points): 9 s on 16 vCPUs (AMD EPYC).", "Our DFT code, r²SCAN single point with band energies, 2 runs (20 atoms, 18 k-points): 9 s (bands at 14 k-points) and 15 s (bands at 37 k-points) on 16 vCPUs (AMD EPYC).", "Our DFT code, r²SCAN single point with band energies (20 atoms, 18 k-points, bands at 7 k-points): 14 s on 4 vCPUs (AMD EPYC).", "Our DFT code, HSE06 single point (20 atoms, 18 k-points): 53 s on 32 vCPUs (AMD EPYC).", "Our DFT code, r²SCAN single point with band energies (20 atoms, 36 k-points, bands at 4 k-points): 13 s on 4 vCPUs (AMD EPYC).", "Our DFT code, r²SCAN DFPT Γ-point phonons, permittivity and Born charges with their ground state (20 atoms, 24 k-points, further k-points of its own for the field's response): 55 s on 16 vCPUs (AMD EPYC).", "pydefect, finite-size charge corrections, 32 runs: 2 to 4 s each on 4 vCPUs, summing to 78 s.", "Its runs, timed or not, include those on the perfect crystal, and any on an element, but not those behind its hull of competing phases."]}}